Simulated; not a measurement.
{"formula": "WMo2Se2S4", "space_group": "P3m1", "property": "surface energy and band edges", "of": {"face": "(0 0 0 1)", "terminations": ["S, with W at 1.55 Å, S at 3.10 Å and S at 6.80 Å beneath it as cut", "Se, with Mo at 1.69 Å, Se at 3.38 Å, S at 6.55 Å and Mo at 8.09 Å beneath it as cut"]}, "method": {"name": "r²SCAN+rVV10 on a slab, with HSE06 for the band edges that are marked so", "program": "dft", "known_error": "In our tests on ten faces, ionisation energies were on average 0.4 eV off in HSE06 and 0.8 in r²SCAN, and up to 1.1 and 1.7 too low (MgO), and seven faces' affinities 0.3 and 0.4 eV off on average, and up to 0.9 and 1.2; the surface energy is untested."}, "notes": ["Layers, chains or molecules can stay where they began, with forces under the limit, so the outer atoms' moves are unsure.", "The cut breaks no bond between nearest neighbours.", "The slab's two sides differ, so its energy and stress are their means, and any pair of numbers is in the order of the terminations.", "The slab is bare and stoichiometric. A learned potential (PET-OMat) chose its cut, and r²SCAN+rVV10 relaxed it from the crystal's own positions, with its middle held. A reconstruction may have been missed.", "The values leave out spin–orbit coupling."], "caution": "Some of these results are doubtful; see the notes after them.", "structure": {"cell": {"a": 3.212, "c": 19.619}, "sites": [["W", "1a", 0, 0, 0], ["Mo", "1a", 0, 0, 0.3461], ["Mo", "1b", "1/3", "2/3", 0.6725], ["Se", "1a", 0, 0, 0.5864], ["Se", "1a", 0, 0, 0.7587], ["S", "1b", "1/3", "2/3", 0.0789], ["S", "1b", "1/3", "2/3", 0.2674], ["S", "1b", "1/3", "2/3", 0.4248], ["S", "1b", "1/3", "2/3", 0.921]], "relaxed_in": "r²SCAN+rVV10", "starting_structure": "a calculated one from the Alexandria database", "slab": {"atoms": 18, "thickness_A": 39.2, "surface_cell": {"a": 3.21, "b": 3.21, "gamma": 120.0}}}, "values": {"mean_surface_energy_J_per_m2": 0.2, "cleavage_energy_meV_per_A2": 24.6, "ionisation_energy_eV": [5.43, 5.32], "electron_affinity_eV": [4.62, 4.51], "ionisation_energy_hse06_eV": [5.61, 5.52], "electron_affinity_hse06_eV": [4.47, 4.37], "mean_tensile_surface_stress_averaged_over_directions_N_per_m": 0.0, "outer_atoms_move_out_from_slab_middle_A": [{"S": 0.02}, {"Se": 0.01}]}, "ground_state": {"method": "r²SCAN+rVV10", "program": "dft", "energy_above_hull_meV_per_atom": 20, "magnetic_order": "none"}, "notes_on_the_results": {"notes": ["Those differ slightly, which adds to the error of any difference between the runs, and can by itself fail a check.", "Another cut of this face gives 0.2 J/m², as the mean of its two sides.", "The remaining notes are on the crystal's structure and ground state.", "At its size, the gap in r²SCAN+rVV10 is typically 20 to 40% too narrow, by our tests, and can be under half the real one."]}, "run_times": {"this_property": ["The learned potential PET-OMat, first guess at the structure, which DFT may not use (9 atoms): 9 s on 4 vCPUs (AMD EPYC).", "The learned potential PET-OMat, screening and relaxations of candidate slabs (at most 128 atoms, 15 faces): 5.5 min on 16 vCPUs (AMD EPYC).", "r²SCAN+rVV10 single point, 9 runs: from 8 s (9 atoms, 25 k-points, cell with vacuum) to 28 s (18 atoms, 81 k-points, cell with vacuum) on 4 vCPUs (AMD EPYC), summing to 2.6 min.", "r²SCAN+rVV10 relaxation in a fixed cell, 2 runs (9 atoms, 49 k-points, cell with vacuum, 4 steps): 18 to 19 s each on 4 vCPUs (AMD EPYC).", "r²SCAN+rVV10 relaxation in a fixed cell, 2 runs (18 atoms, 49 k-points, cell with vacuum, 2 steps): 12 to 13 s each on 16 vCPUs (AMD EPYC).", "r²SCAN+rVV10 single point with band energies, 2 runs (18 atoms, 81 k-points, bands at 19 k-points, cell with vacuum): 8 to 12 s each on 16 vCPUs (AMD EPYC).", "r²SCAN+rVV10 single point with band energies (9 atoms, 144 k-points, bands at 1 k-point): 13 s on 4 vCPUs (AMD EPYC).", "HSE06 single point with band energies (9 atoms, 144 k-points, bands at 4 k-points): 56 s on 16 vCPUs (AMD EPYC).", "HSE06 single point (9 atoms, 144 k-points): 42 s on 16 vCPUs (AMD EPYC).", "HSE06 single point, 2 runs (9 atoms, 25 k-points, cell with vacuum): 14 s each on 16 vCPUs (AMD EPYC).", "Together these used 2.5 vCPU-hours.", "These runs were for 2 cuts of its faces together."]}}